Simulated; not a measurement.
{"formula": "K3CeY3Se8", "space_group": "R-3m", "property": "Bader charges", "method": {"name": "r²SCAN+rVV10, with Bader's analysis of the density", "program": "our DFT code", "known_error": "In our tests on over 100 crystals, our DFT code's and VASP's mean charges of an element differed by 0.01 e in the median, and by about 0.3 e at most, in perchlorates, where our DFT code's match a calculation with all the electrons."}, "notes": ["Sites are numbered by element in the order of the structure's list, and are given only where an element's atoms differ by 0.05 e or more.", "A Bader charge is not an oxidation state: in a salt it's usually smaller, and in an alloy it also counts how the atoms share the space.", "Our own script averages the atoms' charges, and gives any maximum of the density on a bond between two like atoms of a non-metal or metalloid to those atoms.", "The remaining notes are on the crystal's structure and ground state.", "r²SCAN leaves the 4f electron of trivalent Ce at the Fermi level, which can make an insulator a metal. A partly filled 4f shell has several states in r²SCAN, and a calculation can end in one that is up to 0.1 eV per atom above the lowest.", "The gap in r²SCAN+rVV10 is typically 20 to 30% too narrow, by our tests."], "caution": "The crystal's structure or ground state is in some doubt; see the notes after the results.", "structure": {"cell": {"a": 8.326, "c": 22.863}, "sites": [["K", "9d", 0.5, 0, 0.5], ["Ce", "3a", 0, 0, 0], ["Y", "9e", 0.5, 0, 0], ["Se", "6c", 0, 0, 0.2643], ["Se", "18h", 0.1665, 0.8335, 0.0683]], "relaxed_in": "r²SCAN+rVV10", "starting_structure": "a calculated one from the Alexandria database"}, "values": {"mean_charges_e": {"K": 0.81, "Ce": 1.85, "Y": 1.97, "Se": -1.27}, "charges_of_unlike_sites_e": {"Se1": -1.38, "Se2": -1.24}, "mean_basin_volumes_Å3": {"K": 21.8, "Ce": 19.4, "Y": 15.3, "Se": 39.9}}, "ground_state": {"method": "r²SCAN+rVV10", "program": "our DFT code", "energy_above_hull_meV_per_atom": 33, "magnetic_order": "none"}, "notes_on_the_results": {"notes": ["The remaining notes are on the crystal's structure and ground state.", "Its Ce comes out tetravalent, with no moment, which is doubtful in a compound without N, O, F or Cl: in our tests Ce was trivalent in all 30 such compounds that had a gap and a measured structure, though most of their formulas ask for that. So the real crystal, if it exists, may have moments on Ce, and then a narrower gap or none, whatever the method's usual error."]}, "run_times": {"this_property": ["Our DFT code, r²SCAN+rVV10 single point with Bader charges (15 atoms, 108 k-points): 97 s on 4 vCPUs (Intel Xeon)."]}}